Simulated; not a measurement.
{"material": "amorphous SiO₂/largely crystalline HfO₂ with an oxide layer of 50% Ba and 50% V", "family": "dipole layers between amorphous silica and largely crystalline hafnia", "design": {"dopant": "Ba", "codopant": "V", "share": 50}, "added_cations_1e14_per_cm2": {"Ba": 3.63, "V": 3.63}, "method": "Learned potentials made this structure. NEP89 quenched the two films, and PET-MAD relaxed them, and then, with every mass set to 25 u, melted the middle of the stack at 5000 K, held it at 3200 K for 4.5 ps, cooled it to 1400 K in 9 ps and then to 100 K, and relaxed it. r²SCAN at 500 eV (PAW, Γ point, dipole correction) then relaxed it for up to 12 steps, towards 0.12 eV/Å. Atoms tagged 0 stayed where the potentials put them, and those tagged 2 moved as one body. The undoped stacks' and crystalline oxides' values were calculated beforehand in the DFT code, with the same PAW files. A threshold shift is the vacuum step of a blank, which is the same stack with a layer of HfO₂, less this stack's.", "check_against_measurements": "This method missed its check: for six elements, differences between mean shifts were 0.32 V off, where 0.25 was allowed and predicting no change gives 0.44. That supports a large change's direction, and not its size. The other quantities are unchecked. No measured shift was compared for Ba. No measured shift was compared for V.", "limits": "There is no silicon channel, gate metal or fixed charge, and the layer was put at the interface by hand. The potentials have no explicit long-range electrostatics. PET-MAD's energies favour large dipoles more than r²SCAN's do, so it probably exaggerates differences between layers. The slab's free faces can set its gap. The melt's height is fixed by an assumed volume for each oxide, which the added thickness mostly repeats.", "note": "This is one small glass. Its step scatters from glass to glass by 0.6 to 1.2 V, depending on the layer, so only the mean of many is a prediction. A state's shares are as the DFT code divides it among the atoms, and another division would give other shares.", "zero_of_the_shifts": "The blank only adds HfO₂ to HfO₂, which should shift nothing, yet its vacuum step lies 0.26 ± 0.05 V from that of the stack with no layer, for an unknown cause. So the zero of these shifts is unsure by about that much, and those from the blank were mostly more negative than the measured ones.", "threshold_shift_of_all_cells_V": {"mean": -0.621, "standard_error": 0.083, "cells": 127, "mean_from_the_stack_with_no_layer": -0.362}, "r2SCAN": {"vacuum_step_hafnia_less_silica_eV": -1.136, "slab_gap_eV": 3.0, "highest_filled_state_shares": {"Si": 0.05, "O": 0.92, "Hf": 0.0, "Ba": 0.02, "V": 0.01}, "lowest_empty_state_shares": {"Si": 0.0, "O": 0.28, "Hf": 0.05, "Ba": 0.0, "V": 0.66}, "threshold_shift_V": -0.717, "largest_force_left_eV_per_angstrom": 0.1, "dopants": {"Ba": {"effective_coordination_number": 4.4, "oxygen_bond_angstrom": 2.686, "share_of_its_oxygens_on_Si": 0.35, "share_of_its_oxygens_on_Hf": 0.41}, "V": {"effective_coordination_number": 3.82, "oxygen_bond_angstrom": 1.708, "share_of_its_oxygens_on_Si": 0.0, "share_of_its_oxygens_on_Hf": 0.75}}, "Si_O_Si_bridges": 46, "oxygens_on_one_Si": 4, "O_O_bonds": 0}, "structure_from_the_learned_potentials": {"cell_angstrom": [10.5, 10.5, 30.0], "elements": "Si Si Si O O O O O Si O O O O O O O O O Si O Si O O O Si O O O O O Si O Si O O Si Si O Si Si Si O O O Si O O O Si O O Si O Si Si O O O O O O O O Si O O O Si Si O Si Si Hf O O Hf Hf O Hf O O O O O O Hf O Hf O Hf Hf O O Hf Hf O O O O Hf O O Hf O O O O Hf Hf Hf O Hf O O O O O Hf O O O O O Hf O Hf Hf O Hf O O O Hf O Hf O O O O O Hf O O O Ba O O O O V O Ba O V Ba V O O O O O Ba O V O O", "tags": "1010001100100101101101001010101101011000111101100110110100011001010110001221222122211212222212121222111211211122111121211121212211112222212111211111111111111111111111", "positions_angstrom": [[4.566, 8.074, 12.688], [5.356, 6.507, 5.96], [5.564, 1.514, 9.254], [4.18, 5.397, 5.8], [1.628, 4.806, 5.728], [1.114, 8.47, 7.894], [4.88, 2.348, 10.428], [4.349, 1.335, 12.83], [8.049, 5.33, 6.172], [6.78, 2.412, 8.625], [1.066, 1.89, 13.621], [6.089, 2.103, 6.108], [2.906, 4.525, 8.024], [5.642, 9.122, 12.119], [0.042, 10.028, 6.096], [8.754, 3.351, 11.749], [5.066, 6.54, 12.304], [6.75, 5.894, 5.367], [3.014, 5.572, 9.238], [7.895, 8.941, 10.901], [1.043, 8.726, 6.302], [5.58, 8.039, 9.812], [2.514, 9.02, 5.743], [9.442, 9.755, 8.428], [0.034, 1.76, 9.624], [4.476, 9.098, 7.647], [3.143, 8.453, 11.95], [7.927, 3.803, 6.681], [1.078, 9.902, 12.81], [8.487, 1.21, 6.878], [9.766, 4.168, 10.813], [0.878, 1.178, 10.894], [0.017, 8.71, 9.052], [0.082, 4.983, 11.958], [3.513, 2.834, 6.087], [0.494, 0.943, 12.508], [8.389, 1.762, 11.56], [0.571, 7.324, 5.642], [4.574, 1.642, 6.46], [4.758, 7.742, 8.48], [5.268, 2.278, 12.008], [8.954, 1.452, 10.04], [6.071, 0.092, 9.812], [5.168, 3.897, 12.432], [0.358, 5.767, 6.081], [0.218, 3.366, 9.79], [0.932, 9.055, 10.35], [5.62, 6.753, 7.543], [9.351, 6.058, 8.607], [1.682, 5.799, 10.148], [8.874, 5.124, 9.85], [4.083, 9.208, 6.066], [4.17, 5.113, 10.277], [1.44, 5.831, 11.748], [9.804, 0.37, 7.3], [9.699, 7.386, 9.439], [4.896, 7.964, 5.341], [0.142, 5.61, 7.702], [4.504, 1.344, 8.065], [6.854, 1.731, 12.025], [2.769, 5.284, 12.495], [0.369, 1.413, 8.004], [4.37, 0.25, 5.642], [4.318, 5.151, 11.894], [9.456, 5.36, 5.346], [0.91, 7.29, 12.278], [3.315, 7.041, 8.647], [1.554, 8.73, 11.808], [6.373, 9.232, 10.639], [8.207, 6.273, 7.493], [3.06, 4.377, 6.4], [7.349, 2.369, 7.089], [6.308, 7.639, 19.126], [9.906, 5.257, 24.602], [6.409, 8.064, 24.658], [8.209, 10.418, 20.494], [1.159, 9.215, 24.227], [9.908, 0.007, 24.604], [8.157, 3.964, 24.232], [4.484, 5.153, 15.746], [1.158, 7.745, 22.836], [1.156, 5.22, 22.644], [2.906, 5.257, 24.598], [0.653, 6.063, 18.701], [8.129, 6.669, 19.138], [2.908, 1.381, 23.128], [4.321, 3.339, 19.728], [8.16, 9.214, 24.231], [6.405, 2.814, 24.659], [6.407, 1.378, 23.133], [1.157, 3.965, 24.226], [8.155, 2.493, 22.845], [4.631, 0.904, 19.026], [2.908, 6.631, 23.128], [8.175, 5.257, 20.588], [4.666, 10.47, 22.646], [6.448, 9.143, 20.493], [2.909, 8.067, 24.654], [4.663, 5.221, 22.646], [4.658, 3.964, 24.229], [1.359, 8.656, 18.734], [2.84, 9.144, 20.985], [1.182, 10.108, 20.546], [8.158, 7.744, 22.842], [8.263, 9.336, 18.546], [3.418, 7.475, 16.779], [8.157, 5.218, 22.648], [4.544, 10.107, 20.599], [9.948, 7.662, 18.883], [5.294, 7.005, 15.835], [4.66, 7.745, 22.84], [9.905, 1.378, 23.131], [2.876, 1.176, 20.948], [1.523, 3.502, 19.401], [8.315, 10.123, 15.779], [6.372, 6.438, 21.024], [8.157, 10.468, 22.649], [2.915, 2.039, 19.03], [6.407, 5.255, 24.605], [9.961, 1.075, 21.016], [2.908, 5.898, 20.877], [5.077, 6.141, 18.799], [1.156, 10.47, 22.644], [10.131, 2.367, 19.179], [9.911, 8.066, 24.654], [6.21, 2.233, 19.225], [4.661, 9.215, 24.229], [1.155, 2.494, 22.837], [4.768, 5.129, 20.446], [1.139, 0.942, 18.952], [6.38, 1.125, 21.006], [9.966, 6.463, 20.984], [6.409, 6.628, 23.132], [4.658, 2.495, 22.839], [9.907, 6.63, 23.13], [6.408, 0.005, 24.607], [2.909, 0.007, 24.597], [9.931, 2.97, 17.34], [2.906, 2.817, 24.652], [6.63, 0.78, 17.38], [1.049, 5.176, 20.443], [3.253, 2.843, 17.039], [9.908, 2.816, 24.656], [9.876, 9.09, 20.423], [1.034, 4.751, 16.495], [3.021, 10.108, 17.177], [7.231, 7.258, 14.716], [5.256, 2.578, 15.168], [4.373, 8.683, 19.026], [8.253, 6.421, 15.881], [9.403, 7.33, 16.862], [8.39, 7.103, 12.33], [9.328, 0.91, 12.581], [4.76, 3.534, 16.394], [3.093, 0.763, 14.742], [2.988, 8.661, 17.929], [6.208, 8.412, 17.091], [4.5, 8.081, 14.299], [9.7, 3.96, 20.36], [9.107, 5.169, 15.137], [6.062, 3.388, 17.497], [8.118, 2.411, 15.589], [6.718, 3.95, 20.234], [7.382, 9.83, 17.08], [8.203, 1.564, 19.23], [6.945, 5.834, 16.752]]}, "structure_after_r2SCAN": {"cell_angstrom": [10.5, 10.5, 30.0], "elements": "Si Si Si O O O O O Si O O O O O O O O O Si O Si O O O Si O O O O O Si O Si O O Si Si O Si Si Si O O O Si O O O Si O O Si O Si Si O O O O O O O O Si O O O Si Si O Si Si Hf O O Hf Hf O Hf O O O O O O Hf O Hf O Hf Hf O O Hf Hf O O O O Hf O O Hf O O O O Hf Hf Hf O Hf O O O O O Hf O O O O O Hf O Hf Hf O Hf O O O Hf O Hf O O O O O Hf O O O Ba O O O O V O Ba O V Ba V O O O O O Ba O V O O", "tags": "1010001100100101101101001010101101011000111101100110110100011001010110001221222122211212222212121222111211211122111121211121212211112222212111211111111111111111111111", "positions_angstrom": [[4.546, 8.14, 12.642], [5.356, 6.507, 5.96], [5.559, 1.528, 9.251], [4.18, 5.397, 5.8], [1.628, 4.806, 5.728], [1.114, 8.47, 7.894], [4.872, 2.382, 10.405], [4.368, 1.327, 12.784], [8.049, 5.33, 6.172], [6.78, 2.412, 8.625], [1.041, 1.967, 13.498], [6.089, 2.103, 6.108], [2.906, 4.525, 8.024], [5.701, 9.113, 12.102], [0.042, 10.028, 6.096], [8.778, 3.35, 11.761], [5.016, 6.575, 12.343], [6.75, 5.894, 5.367], [3.011, 5.575, 9.238], [7.918, 8.961, 10.826], [1.043, 8.726, 6.302], [5.582, 8.045, 9.806], [2.514, 9.02, 5.743], [9.442, 9.755, 8.428], [0.036, 1.784, 9.605], [4.476, 9.098, 7.647], [3.169, 8.504, 11.817], [7.927, 3.803, 6.681], [1.106, 9.937, 12.787], [8.487, 1.21, 6.878], [9.766, 4.185, 10.815], [0.882, 1.162, 10.84], [0.017, 8.71, 9.052], [0.056, 5.041, 11.948], [3.513, 2.834, 6.087], [0.485, 0.952, 12.445], [8.388, 1.771, 11.526], [0.571, 7.324, 5.642], [4.574, 1.642, 6.46], [4.758, 7.742, 8.48], [5.263, 2.302, 11.98], [8.952, 1.497, 10.001], [6.059, 0.111, 9.817], [5.164, 3.922, 12.413], [0.358, 5.767, 6.081], [0.236, 3.386, 9.806], [0.913, 9.057, 10.35], [5.62, 6.753, 7.543], [9.351, 6.058, 8.607], [1.673, 5.814, 10.138], [8.863, 5.114, 9.838], [4.083, 9.208, 6.066], [4.17, 5.143, 10.282], [1.433, 5.857, 11.735], [9.804, 0.37, 7.3], [9.704, 7.381, 9.437], [4.896, 7.964, 5.341], [0.142, 5.61, 7.702], [4.504, 1.344, 8.065], [6.856, 1.773, 11.997], [2.744, 5.268, 12.483], [0.369, 1.413, 8.004], [4.37, 0.25, 5.642], [4.3, 5.179, 11.901], [9.456, 5.36, 5.346], [0.96, 7.319, 12.302], [3.315, 7.041, 8.647], [1.574, 8.759, 11.788], [6.389, 9.243, 10.608], [8.207, 6.273, 7.493], [3.06, 4.377, 6.4], [7.349, 2.369, 7.089], [6.161, 7.964, 19.011], [9.759, 5.604, 24.452], [6.262, 8.411, 24.508], [8.079, 10.771, 20.343], [1.012, 9.562, 24.077], [9.761, 0.354, 24.454], [8.01, 4.312, 24.081], [4.356, 5.409, 15.592], [1.011, 8.093, 22.686], [1.009, 5.568, 22.494], [2.76, 5.605, 24.448], [0.537, 6.428, 18.578], [7.984, 7.025, 19.009], [2.761, 1.729, 22.978], [4.173, 3.684, 19.575], [8.013, 9.562, 24.081], [6.258, 3.162, 24.509], [6.26, 1.726, 22.983], [1.01, 4.313, 24.076], [8.008, 2.841, 22.695], [4.494, 1.246, 18.87], [2.762, 6.979, 22.978], [8.027, 5.597, 20.444], [4.519, 10.818, 22.496], [6.335, 9.503, 20.328], [2.762, 8.415, 24.504], [4.516, 5.569, 22.496], [4.511, 4.312, 24.078], [1.196, 9.002, 18.614], [2.701, 9.517, 20.812], [1.034, 10.469, 20.406], [8.011, 8.092, 22.692], [8.213, 9.715, 18.378], [3.255, 7.773, 16.71], [8.01, 5.565, 22.498], [4.422, 10.469, 20.452], [9.805, 8.004, 18.79], [5.135, 7.26, 15.816], [4.513, 8.093, 22.69], [9.758, 1.726, 22.981], [2.73, 1.538, 20.799], [1.377, 3.858, 19.221], [8.174, 10.422, 15.599], [6.213, 6.788, 20.87], [8.01, 10.816, 22.498], [2.77, 2.379, 18.884], [6.26, 5.603, 24.455], [9.826, 1.438, 20.866], [2.762, 6.235, 20.73], [4.913, 6.476, 18.637], [1.009, 10.818, 22.494], [9.99, 2.713, 19.024], [9.764, 8.414, 24.504], [6.072, 2.58, 19.088], [4.514, 9.562, 24.079], [1.008, 2.841, 22.687], [4.613, 5.47, 20.292], [0.993, 1.29, 18.801], [6.223, 1.474, 20.858], [9.821, 6.814, 20.829], [6.262, 6.976, 22.982], [4.511, 2.843, 22.689], [9.76, 6.977, 22.98], [6.261, 0.352, 24.457], [2.762, 0.355, 24.447], [9.772, 3.308, 17.195], [2.759, 3.165, 24.502], [6.533, 1.09, 17.228], [0.906, 5.515, 20.296], [3.103, 3.133, 16.885], [9.761, 3.164, 24.506], [9.729, 9.441, 20.321], [0.882, 5.124, 16.426], [2.885, 10.422, 17.13], [7.075, 7.517, 14.643], [5.11, 2.816, 15.026], [4.249, 9.004, 18.919], [8.098, 6.703, 15.804], [9.272, 7.607, 16.748], [8.336, 7.152, 12.326], [9.325, 0.882, 12.511], [4.612, 3.794, 16.234], [3.03, 0.944, 14.702], [2.837, 8.969, 17.863], [6.095, 8.725, 16.987], [4.365, 8.252, 14.236], [9.553, 4.319, 20.19], [8.936, 5.462, 15.009], [5.916, 3.688, 17.333], [7.974, 2.689, 15.441], [6.569, 4.304, 20.077], [7.278, 10.136, 16.927], [8.059, 1.919, 19.099], [6.802, 6.122, 16.7]]}, "run_times": ["melt and quench of 2 cells with the learned potential PET-MAD, 64 runs (166 atoms): 2,913 to 5,235 s each on 4 vCPUs (AMD EPYC, Intel Xeon).", "r²SCAN relaxation, 128 runs (166 atoms): 122 to 1,188 s each on 16 vCPUs (AMD EPYC, Intel Xeon).", "HSE06 single point, 4 runs (166 atoms): 581 to 1,053 s each on 16 vCPUs (AMD EPYC)."]}